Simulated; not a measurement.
{"formula": "CsGe2Cl5", "space_group": "I4/mcm", "property": "refractive index and optical absorption", "method": {"name": "r²SCAN+rVV10 by independent particles, moved to HSE06's gap, without excitons, local fields, phonons or spin–orbit coupling", "program": "dft", "known_error": "In our tests on 54 crystals with direct gaps over 1.2 eV, it missed the refractive index measured below the gap by 3% on average, while Abbe numbers were about a quarter too high, and absorption near the edge was often only half the measured."}, "notes": ["The onsets share the error of HSE06's gap. In our tests on 31 oxides and halides of Zn, Cd, Ga, In, Ge, Sn or Sb, HSE06's gap was nearly always narrower than the measured one, by 0.55 eV on average.", "Coordinates of k are in the reciprocal axes of the conventional cell.", "The remaining notes are on the crystal's structure and ground state.", "The gap of a halide in r²SCAN+rVV10 is typically 25 to 35% too narrow, by our tests."], "caution": "The crystal's structure or ground state is in some doubt; see the notes after the results.", "structure": {"cell": {"a": 7.999, "c": 14.346}, "sites": [["Cs", "4a", 0, 0, 0.25], ["Ge", "8h", 0.2094, 0.7094, 0], ["Cl", "4c", 0, 0, 0], ["Cl", "16l", 0.1568, 0.6568, 0.3773]], "relaxed_in": "r²SCAN+rVV10", "starting_structure": "a guess, made by putting other elements into another crystal's structure, and relaxing or resizing it with learned potentials"}, "values": {"refractive_index_at_long_wavelengths": 1.95, "electronic_permittivity": 3.82, "refractive_index_at_589_nm": 2.02, "refractive_index_at_589_nm_by_polarisation": {"across c": 2.05, "along c": 1.97}, "birefringence_at_long_wavelengths": 0.044, "birefringence_at_589_nm": 0.075, "abbe_number": 18, "onset_of_direct_absorption_at_1_per_μm_eV": 3.71, "onset_above_band_gap_eV": 0.08, "onset_of_direct_absorption_at_10_per_μm_eV": 3.89, "direct_absorption_at_589_nm_per_μm": 0, "efficiency_of_an_ideal_solar_cell_0.5_μm_thick_by_direct_absorption_percent": 0.5}, "ground_state": {"method": "r²SCAN+rVV10", "program": "dft", "energy_above_hull_meV_per_atom": 15, "magnetic_order": "none"}, "notes_on_the_results": {"notes": ["Every transition is moved up by 0.68 eV, which makes the least direct gap 3.71 eV, as in HSE06. The band gap in HSE06 is 3.63 eV, and without phonons nothing is absorbed between the two.", "The transition across r²SCAN+rVV10's least direct gap, at the zone-boundary point k = (0, 0, 1), is allowed: its Kane energy 2|p|²/m is 2.31 eV, as a mean over polarisations (3.5 across c and 0.00 along c). That is summed over the 2 transitions within about 0.03 eV of the lowest.", "Some polarisation reaches 1 per μm at 3.71 eV, and at 4.84 eV all of them do, a spread of 1.14 eV. By axis, it is first reached at 3.71 eV across c and 4.84 eV along c.", "Up to 11 eV, the mean ε₂, smoothed by 0.1 eV, has peaks of 2.5 at 4.0 eV, 6.0 at 6.6 eV, 3.3 at 9.0 eV and 3.3 at 10.2 eV.", "The remaining notes are on the crystal's structure and ground state.", "Learned potentials relaxed some other structures of this formula and put them higher, and DFT didn't calculate them, so one may still be lower."]}, "run_times": {"this_property": ["HSE06 single point with band energies (16 atoms, 3×3×3 k-mesh, bands at 7 k-points): 47 s on 16 vCPUs (Intel Xeon).", "r²SCAN+rVV10 single point with independent-particle optics (16 atoms, 36 k-points, 18-point k-mesh for the optics, 154 bands, k·p interpolation between the k-points): 1.7 min on 4 vCPUs (Intel Xeon).", "r²SCAN+rVV10 single point with independent-particle optics (16 atoms, 36 k-points, 1 k-point for the optics, 35 empty bands): 52 s on 4 vCPUs (Intel Xeon).", "Together these used 23 vCPU-minutes."]}}